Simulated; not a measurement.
{"formula": "MoFe2", "space_group": "Fd-3m", "property": "optical response and colour of a metal", "method": {"name": "r²SCAN", "program": "dft", "known_error": "In our tests on 21 metals, its reflectance near 633 nm missed the measured one by 4 percentage points in the median, but by 19 to 28 in copper, TiN and AuAl₂, and in an earlier test by 38 in VN."}, "notes": ["The spectrum is that of independent particles, without local fields or spin–orbit coupling. The free electrons' damping isn't calculated, but taken as 0.1 eV. The transitions between bands are smeared by 0.1 eV, and their lifetimes, which would smooth peaks and dips, are left out.", "A reflectance is a flat surface's at normal incidence, and the colour is that of its mirror reflection in daylight. They and ε are means over polarisations. The film is free-standing and has that mean ε, and the sunlight is AM1.5G. The sphere is far smaller than the wavelength, and a value for a range is a mean over photon energy.", "These are the figures of the magnetic order that is given, and can change much with that order. The plasma energy and colour can be far off if the moments are false.", "The lowest plasmon is taken as the first energy at which ε₁ rises through zero with an ε₂ under 2, or under 5 if that zero is sharp. The strongest peak of energy loss can lie far higher. Over 8 eV ε₁ often grazes zero, so the plasmon can be many eV wide, and another zero could have counted. Its energy hasn't been tested against measurement.", "The remaining notes are on the crystal's structure and ground state.", "r²SCAN puts the magnetic metals Cr, Fe and Co too low in energy beside many of their compounds, so one that has been made can seem unstable, most of all where that element is among its competing phases.", "r²SCAN can give a metal moments that are too large, or that the real one lacks, and can choose the wrong order."], "caution": "The crystal's structure or ground state is in some doubt; see the notes after the results.", "structure": {"origin_choice": 2, "cell": {"a": 6.78}, "sites": [["Mo", "8a", 0.125, 0.125, 0.125], ["Fe", "16d", 0.5, 0.5, 0.5]], "relaxed_in": "r²SCAN", "starting_structure": "a calculated one from the Open Quantum Materials Database"}, "values": {"unscreened_plasma_energy_of_free_electrons_eV": 4.22, "lowest_plasmon_eV": 9.82, "interband_onset_eV": null, "reflectance_percent": {"450 nm": 62, "550 nm": 64, "633 nm": 61, "650 nm": 60}, "permittivity_at_633_nm": {"ε1": 8.8, "ε2": 38}, "interband_ε2": {"0.5 eV": 51, "0.75 eV": 48, "1 eV": 45, "1.25 eV": 35, "1.5 eV": 31, "2 eV": 38, "3 eV": 19, "5 eV": 9.7}, "colour_CIELAB": {"L*": 83, "a*": -2, "b*": 1, "C*": 3}, "sunlight_absorbed_by_an_opaque_piece_percent": 38, "daylight_through_a_10_nm_film_percent": 11, "absorption_of_a_small_sphere_in_water_um2_per_um3": {"400 to 700 nm": 9.5, "700 to 1350 nm": 3.7}, "mean_interband_ε2_from_800_to_2500_nm": 42}, "ground_state": {"method": "r²SCAN", "program": "dft", "energy_above_hull_meV_per_atom": 149, "magnetic_order": "ferromagnetic"}, "notes_on_the_results": {"notes": ["The mean ε₁ first rises through zero at 0.74 eV, but with an ε₂ of 52 that is too damped to count as a plasmon. The lowest zero that is sharp, or has little loss, is the plasmon at 9.82 eV.", "Up to 8 eV, the mean ε₂ of the transitions between bands has local peaks of 39 at 2.1 eV and 22 at 4.0 eV. It is already over 1 at 0.3 eV, the lowest energy that is looked at, so no onset is given. A clear window, in which it stays under 1 just above the plasmon, is looked for only where the plasmon lies under 5 eV.", "Between 0.5 and 5 eV, a small sphere of it in water absorbs with its most prominent peak at 3.60 eV, where its cross-section for each volume is 23 μm² per μm³ and ε is −0.90 + 16i. By 5 eV that cross-section has risen further, to 41. The sphere's plasmon needs ε₁ near −3.5 and a small ε₂.", "The remaining notes are on the crystal's structure and ground state.", "Another structure of this formula, one from the Materials Project in space group P6_3/mmc, lies 8 meV per atom below the crystal."]}, "run_times": {"this_property": ["r²SCAN single point with independent-particle optics (6 atoms, 12×12×12 k-mesh, 109 bands, k·p interpolation between the k-points, spin-polarised): 73 s on 4 vCPUs (Intel Xeon)."]}}